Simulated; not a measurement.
{"property": "core-level binding energies and their shifts (XPS)", "surface": "bare RuAl(110)", "species": "SOCl2 (thionyl chloride), after a reaction on the surface. It is split into S (bonded to the surface's Al and Ru), O (bonded to the surface's Al and Ru) and 2 × Cl (bonded to the surface's Al and Ru). Within the adsorbate 1 S–O and 2 S–Cl bonds opened.", "structure_from": "r²SCAN+rVV10 in our DFT code relaxed it, after a search with a learned potential. That search was for the whole adsorbate and met this product on the way, so other products may lie lower, and the barrier to it wasn't calculated. In that functional it lies at -8.59 eV from the clean slab and the free adsorbate.", "series": ["Core levels of the products of the adsorption of chlorinating gases on bare RuAl(110), changing the gas", "Core levels of the products of the adsorption of compounds of S on bare RuAl(110), changing the ligands", "Core levels of the products of the adsorption of SOCl2 on bare silicides and aluminides, changing the compound"], "slab": "The slab was cut from the bulk crystal, with 4 atomic layers. The lowest 2 are held at the bulk's places. Here its cell has 32 Ru, 32 Al, S, O and 2 Cl in all, on 1.00 nm², which makes 1.00 of the added species per nm².", "definition": "A binding energy is the energy that takes one electron out of that atom's core shell, with the other electrons relaxed and the nuclei held, as in the main line of an X-ray photoelectron spectrum (XPS). It counts from the Fermi level. For a shift from a gas, the clean face's work function is added. A shift is this line less the other, so that a positive one is a higher binding energy. Its initial-state part is the change in the depth of the shell's Kohn–Sham level without a hole, and its final-state part is the rest, which is negative where the hole is better screened. Satellites, multiplets and vibrations are left out.", "method": "Plane-wave PAW DFT in VASP 6.6.1, in r²SCAN, RPBE and PBEsol, all on that one structure, with a cutoff of 450 eV, real-space projectors, Gaussian smearing of 0.15 eV, a Γ-centred 3×3 mesh, and the Coulomb kernel cut off across the vacuum. The PAW files are Ru, Al_GW, S_GW, O and Cl_GW. Each energy is the difference of two self-consistent total energies, with and without the hole (ΔSCF). The hole is spherical and has no spin, and the rest of the core is frozen. The runs have no spin. The electron goes to the Fermi level. Our own classical correction, for a charge and its mirror image with the calculated dipole, takes out the repulsion of the hole's periodic images. Charges are Bader's, from critic2, and count the hole's own. They're only a rough guide to a shift, since a hole makes its atom's basin swell, and the border between two atoms of one element moves easily. So a species' gain of Bader electrons overstates what the hole draws from the slab, most of all where its atom is bonded to the surface. A bond here is a distance within about 0.4 Å of the sum of two covalent radii.", "scale": "The calculation gives only differences, so each functional is made to match one measured line of each element, which no shift depends on: Cl 2p3/2 at 207.39 eV in HCl gas (as given by Beach, 1985); S 2p3/2 at 170.2 eV in H2S gas (as given by Jolly, 1980); O 1s at 539.9 eV in H2O gas (as given by Ozaki et al., 2016); Ru 3d5/2 at 280 eV from the Fermi level in ruthenium (as given by the X-Ray Data Booklet); Al 2p3/2 at 72.7 eV from the Fermi level in aluminium (as given by Preobrajenski et al., 2021).", "known_errors": "Our lab check was on faces of metals, clean and with atoms or small molecules. r²SCAN missed 19 measured shifts of the substrate's own top atoms by 0.07 eV on average, or 20% of their mean size (RPBE by 0.06 eV and PBEsol by 0.06 eV), and by 0.1 at most, and had the right sign in 15 of the 15 of 0.2 eV or more. It missed 34 binding energies by 0.20 eV on average, or 0.05% (RPBE by 0.26 eV and PBEsol by 0.27 eV), and by 0.7 at most. In a change of those from one species or surface to another it missed by 0.29 eV, or 23% of the changes' mean size. That met our own marks. It had no case like this one, with such a species on this sort of substrate, so these values' errors may be larger. The scale of Ru and Al is set in a metallic crystal, and carries over to other materials less well. On such scales r²SCAN's binding energies of gases were off from measurements by -0.1 to +0.1 eV for Sn, -1.2 to -0.3 eV for Ti, -1.1 to -0.3 eV for Cr, +0.3 to +0.4 eV for Fe and +0.2 to +0.9 eV for Co (at most 0.3%), and no other element was tested. A distance between such a line and another element's has that error too, and shifts between like compounds should be surer. On the molecules by which we chose the PAW files, r²SCAN's shifts differed on average from those of all-electron PySCF, whose whole core relaxes, by 0.09 eV for Cl (3%; 7 molecules; 0.03 eV in the final-state part alone), 0.29 eV for S (6%; 6 molecules; 0.05 eV in the final-state part alone), 0.03 eV for O (2%; 8 molecules; 0.05 eV in the final-state part alone), 0.34 eV for Ru (5%; 3 molecules; 0.07 eV in the final-state part alone) and 0.15 eV for Al (6%; 6 molecules; 0.09 eV in the final-state part alone). In tests on Al, Cu or Ru, a line moved by 0.02 eV on average and 0.07 at most with the holes twice as far apart, at the same coverage (6 holes, in PBEsol); by 0.01 eV on average and 0.02 at most with a finer k-mesh (6 holes, in PBEsol); by 0.04 eV on average and 0.14 at most with a cutoff of 600 eV and exact projectors (6 holes, in r²SCAN). At the top of a tall species the holes' distance moved one by 0.11 eV. No thicker slab of a metal was tested. No shift of a surface species from a free molecule was checked against measurements, and such a one also has the error of the face's vacuum level. The lines are for this coverage, and include the field of the species in the other cells. In three PBEsol tests outside metals, a quarter of the coverage moved a line by 0.14 to 0.37 eV, or 14 to 27% of the species' change to the vacuum level. A line also depends on its structure: bonds 0.02 Å shorter moved one molecule's Hf 4f by 0.22 eV.", "not_calculated": "The lines of 4 further sorts of atom in or beside the species.", "substrate": {"about": "Its own lines are of a hole in a supercell of 128 atoms of the bulk crystal, at the slab's calculated lattice. The scales' crystals have lattices of their own, so even a pure metal's line can differ a little from the one that sets its scale.", "binding_energy_eV": {"Ru 3d5/2": {"r²SCAN": 278.67, "RPBE": 278.71, "PBEsol": 278.68}, "Al 2p3/2": {"r²SCAN": 71.62, "RPBE": 71.71, "PBEsol": 71.67}}, "clean_face's_work_function_eV": {"r²SCAN": 4.75, "RPBE": 4.58, "PBEsol": 4.8}, "work_function_with_the_species_in_r²SCAN_eV": 4.99}, "lines": [{"line": "Cl 2p3/2", "atom": "Cl1", "which_is": "Cl, bonded to Al and 2 Ru of the surface", "atoms_like_it_with_itself": 2, "bond_lengths_ang": {"surface Al": [2.35], "surface Ru": [2.5, 2.51]}, "height_over_the_clean_face's_outermost_heavy_atom_ang": 1.9, "binding_energy_eV": {"r²SCAN": 198.96, "RPBE": 199.0, "PBEsol": 199.06}, "shifts": [{"from": "free SOCl2's Cl bonded to S", "eV": {"r²SCAN": -2.72, "RPBE": -2.74, "PBEsol": -2.57}, "initial-state_part_in_r²SCAN_eV": 0.02, "final-state_part_in_r²SCAN_eV": -2.74}], "in_r²SCAN": {"bader_charge_without_and_with_the_hole_e": [-0.65, -0.12], "species'_gain_of_bader_electrons_with_the_hole": 0.52, "range_of_the_like_atoms'_initial-state_shifts_from_this_one_eV": [0.0, 0.19], "correction_for_the_hole's_images_already_included_eV": -0.01}}, {"line": "S 2p3/2", "atom": "S2", "which_is": "S, bonded to 2 Ru and Al of the surface", "atoms_like_it_with_itself": 1, "bond_lengths_ang": {"surface Ru": [2.29, 2.31], "surface Al": [2.31]}, "height_over_the_clean_face's_outermost_heavy_atom_ang": 1.6, "binding_energy_eV": {"r²SCAN": 161.29, "RPBE": 161.4, "PBEsol": 161.5}, "shifts": [{"from": "free SOCl2's S bonded to O and 2 Cl", "eV": {"r²SCAN": -8.36, "RPBE": -8.11, "PBEsol": -7.86}, "initial-state_part_in_r²SCAN_eV": -4.44, "final-state_part_in_r²SCAN_eV": -3.92}], "in_r²SCAN": {"bader_charge_without_and_with_the_hole_e": [-0.78, -0.63], "species'_gain_of_bader_electrons_with_the_hole": 0.86, "correction_for_the_hole's_images_already_included_eV": 0.0}}, {"line": "O 1s", "atom": "O3", "which_is": "O, bonded to 2 Al and 2 Ru of the surface", "atoms_like_it_with_itself": 1, "bond_lengths_ang": {"surface Al": [1.82, 1.84], "surface Ru": [2.22, 2.36]}, "height_over_the_clean_face's_outermost_heavy_atom_ang": 1.0, "binding_energy_eV": {"r²SCAN": 529.8, "RPBE": 529.85, "PBEsol": 530.05}, "shifts": [{"from": "free SOCl2's O bonded to S", "eV": {"r²SCAN": -4.59, "RPBE": -4.58, "PBEsol": -4.35}, "initial-state_part_in_r²SCAN_eV": -1.14, "final-state_part_in_r²SCAN_eV": -3.45}], "in_r²SCAN": {"bader_charge_without_and_with_the_hole_e": [-1.42, -0.92], "species'_gain_of_bader_electrons_with_the_hole": 0.54, "correction_for_the_hole's_images_already_included_eV": 0.0}}, {"line": "Ru 3d5/2", "atom": "Ru4", "which_is": "surface Ru bonded to 6 Al and 4 Ru, and to S and O of the species", "atoms_like_it_with_itself": 1, "bond_lengths_ang": {"Al": [2.51, 2.56, 2.6, 2.62, 2.66, 2.72], "Ru": [2.91, 2.94, 2.99, 3.12], "species S": [2.31], "species O": [2.36]}, "height_over_the_clean_face's_outermost_heavy_atom_ang": 0.0, "binding_energy_eV": {"r²SCAN": 279.09, "RPBE": 279.1, "PBEsol": 279.08}, "shifts": [{"from": "the substrate's own line", "eV": {"r²SCAN": 0.43, "RPBE": 0.39, "PBEsol": 0.4}, "initial-state_part_in_r²SCAN_eV": 0.51, "final-state_part_in_r²SCAN_eV": -0.08}], "in_r²SCAN": {"bader_charge_without_and_with_the_hole_e": [-1.05, -1.04], "correction_for_the_hole's_images_already_included_eV": 0.0}}, {"line": "Al 2p3/2", "atom": "Al5", "which_is": "surface Al bonded to 6 Ru and 2 Al, and to O of the species", "atoms_like_it_with_itself": 1, "bond_lengths_ang": {"Ru": [2.49, 2.54, 2.58, 2.59, 2.66, 2.68], "Al": [2.88, 3.01], "species O": [1.82]}, "height_over_the_clean_face's_outermost_heavy_atom_ang": 0.1, "binding_energy_eV": {"r²SCAN": 72.34, "RPBE": 72.39, "PBEsol": 72.35}, "shifts": [{"from": "the substrate's own line", "eV": {"r²SCAN": 0.72, "RPBE": 0.68, "PBEsol": 0.68}, "initial-state_part_in_r²SCAN_eV": 0.72, "final-state_part_in_r²SCAN_eV": 0.0}], "in_r²SCAN": {"bader_charge_without_and_with_the_hole_e": [2.02, 0.98], "correction_for_the_hole's_images_already_included_eV": 0.0}}, {"line": "Ru 3d5/2", "atom": "Ru6", "which_is": "surface Ru bonded to 6 Al and 4 Ru, and to O of the species", "atoms_like_it_with_itself": 1, "bond_lengths_ang": {"Al": [2.51, 2.52, 2.55, 2.56, 2.57, 2.59], "Ru": [2.9, 3.0, 3.0, 3.03], "species O": [2.22]}, "height_over_the_clean_face's_outermost_heavy_atom_ang": 0.0, "binding_energy_eV": {"r²SCAN": 278.73, "RPBE": 278.75, "PBEsol": 278.74}, "shifts": [{"from": "the substrate's own line", "eV": {"r²SCAN": 0.07, "RPBE": 0.04, "PBEsol": 0.06}, "initial-state_part_in_r²SCAN_eV": 0.17, "final-state_part_in_r²SCAN_eV": -0.1}], "in_r²SCAN": {"bader_charge_without_and_with_the_hole_e": [-1.45, -1.35], "correction_for_the_hole's_images_already_included_eV": 0.0}}, {"line": "Ru 3d5/2", "atom": "Ru7", "which_is": "surface Ru bonded to 6 Al and 4 Ru, and to S of the species", "atoms_like_it_with_itself": 1, "bond_lengths_ang": {"Al": [2.51, 2.58, 2.63, 2.63, 2.65, 2.72], "Ru": [2.83, 2.98, 3.0, 3.12], "species S": [2.29]}, "height_over_the_clean_face's_outermost_heavy_atom_ang": 0.1, "binding_energy_eV": {"r²SCAN": 279.05, "RPBE": 279.06, "PBEsol": 279.04}, "shifts": [{"from": "the substrate's own line", "eV": {"r²SCAN": 0.39, "RPBE": 0.36, "PBEsol": 0.36}, "initial-state_part_in_r²SCAN_eV": 0.47, "final-state_part_in_r²SCAN_eV": -0.08}], "in_r²SCAN": {"bader_charge_without_and_with_the_hole_e": [-1.33, -1.28], "correction_for_the_hole's_images_already_included_eV": 0.0}}], "agreement_of_the_functionals": {"shifts_whose_sign_they_agree_on": 6, "shifts_whose_sign_they_disagree_on": 0, "other_shifts_within_0.1_eV_of_zero_in_one_or_more": 1, "their_mean_span": "0.15 eV, or 6% of the shifts' mean size"}, "clean_face's_top_atoms'_binding_energies_in_r²SCAN_eV": ["Ru bonded to 6 Al and 4 Ru, 0.0 Å deep: 278.53", "Al bonded to 6 Ru and 4 Al, 0.0 Å deep: 71.71", "Al bonded to 8 Ru and 6 Al, 2.1 Å deep: 71.68", "Ru bonded to 8 Al and 6 Ru, 2.1 Å deep: 278.81"], "structure": {"about": "In Å, with z along the outward normal. The atoms with lines are numbered, and the rest of the species and the slab's nearest atoms follow.", "cell_ang": [[11.907, 0.0, 0.0], [-5.954, 8.42, 0.0], [0.0, 0.0, 19.0]], "atoms": ["Cl1 0.00 0.00 0.00", "S2 2.96 2.77 -0.25", "O3 1.52 5.54 -0.86", "Ru4 1.42 3.39 -1.85", "Al5 3.07 5.47 -1.81", "Ru6 1.48 7.50 -1.90", "Ru7 4.53 3.34 -1.82", "Cl -2.98 2.57 -0.05", "Al -0.08 5.46 -1.76", "Al 2.94 1.13 -1.88", "Al -0.03 1.35 -1.92", "Al -3.00 1.12 -1.93", "Ru -1.49 3.41 -1.84", "Ru -4.54 3.35 -1.80", "Ru -1.45 -0.91 -1.83", "Ru 1.45 -0.93 -1.82", "Al 5.95 5.41 -1.93", "Al 0.02 9.56 -1.92", "Ru 4.42 5.44 -3.96", "Al 2.97 7.56 -3.97", "Al -0.01 7.57 -3.98", "Al 2.95 3.34 -3.95", "Al -0.04 3.34 -4.02", "Al 5.96 3.34 -4.03", "Ru 1.47 5.45 -3.95", "Ru 4.45 1.26 -3.94", "Ru 1.47 1.24 -3.93", "Ru 1.48 9.67 -3.97", "Ru -1.52 7.50 -1.90", "Al 2.93 -2.96 -1.92"]}, "run_times": ["the ground state of a slab in VASP, in PBEsol and then RPBE and then r²SCAN (68 atoms): 718 s on 16 vCPUs (Intel Xeon).", "a core hole of a slab in VASP, in PBEsol and then RPBE and then r²SCAN, 7 runs (68 atoms): 748 to 1,669 s each on 16 vCPUs (AMD EPYC, Intel Xeon)."]}